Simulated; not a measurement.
{"formula": "Sr2InAlS5", "space_group": "Cmc2_1", "property": "electric field gradients and quadrupole couplings", "method": {"name": "r²SCAN", "program": "dft", "known_error": "In our tests on 74 crystals, 83 quadrupole couplings of various elements lay typically 10% from the measured ones, and within 25% four times in five, though small ones can be far off."}, "notes": ["The gradients are for atoms at rest. Vzz is the tensor's principal value of largest size. A coupling is the size of eQVzz/h, for the isotope's tabulated quadrupole moment Q (Stone, IAEA, INDC(NDS)-0833, 2021). A site's number counts its element's sites in the structure's order.", "Spin–orbit coupling is left out, which can move the gradients at and beside In. In our tests it moved some heavy elements' by next to nothing, and Bi's in Bi₂Se₃ by over half.", "The remaining notes are on the crystal's structure and ground state.", "The gap in r²SCAN is typically 20 to 30% too narrow, by our tests."], "values": {"sites": {"Sr1": {"Vzz_1e21_V_per_m2": -4.67, "asymmetry": 0.63, "isotope": "87Sr", "quadrupole_coupling_size_MHz": 34.4, "highest_NQR_line_MHz": 5.55}, "Sr2": {"Vzz_1e21_V_per_m2": -3.15, "asymmetry": 0.43, "isotope": "87Sr", "quadrupole_coupling_size_MHz": 23.2, "highest_NQR_line_MHz": 3.81}, "In": {"Vzz_1e21_V_per_m2": 3.45, "asymmetry": 0.1, "isotope": "115In", "quadrupole_coupling_size_MHz": 64.4, "highest_NQR_line_MHz": 10.7}, "Al": {"Vzz_1e21_V_per_m2": -1.28, "asymmetry": 0.79, "Vzz_axis": "towards a neighbouring S", "isotope": "27Al", "quadrupole_coupling_size_MHz": 4.54, "highest_NQR_line_MHz": 1.24}, "S1": {"Vzz_1e21_V_per_m2": 6.75, "asymmetry": 0.1, "isotope": "33S", "quadrupole_coupling_size_MHz": 11.3, "highest_NQR_line_MHz": 5.68}, "S2": {"Vzz_1e21_V_per_m2": -7.62, "asymmetry": 0.76, "isotope": "33S", "quadrupole_coupling_size_MHz": 12.8, "highest_NQR_line_MHz": 6.98}, "S3": {"Vzz_1e21_V_per_m2": 2.26, "asymmetry": 0.74, "isotope": "33S", "quadrupole_coupling_size_MHz": 3.79, "highest_NQR_line_MHz": 2.06}, "S4": {"Vzz_1e21_V_per_m2": 8.35, "asymmetry": 0.39, "isotope": "33S", "quadrupole_coupling_size_MHz": 14.0, "highest_NQR_line_MHz": 7.18}, "S5": {"Vzz_1e21_V_per_m2": 4.93, "asymmetry": 0.24, "isotope": "33S", "quadrupole_coupling_size_MHz": 8.27, "highest_NQR_line_MHz": 4.17}}}, "structure": {"cell": {"a": 3.877, "b": 17.774, "c": 12.196}, "sites": [["Sr", "4a", 0, 0.1128, 0], ["Sr", "4a", 0, 0.1242, 0.3657], ["In", "4a", 0, 0.2164, 0.6502], ["Al", "4a", 0, 0.4386, 0.2406], ["S", "4a", 0, 0.0476, 0.6396], ["S", "4a", 0, 0.2865, 0.0078], ["S", "4a", 0, 0.3161, 0.2968], ["S", "4a", 0, 0.3557, 0.6791], ["S", "4a", 0, 0.4984, 0.3992]], "relaxed_in": "r²SCAN", "starting_structure": "a calculated one from the Alexandria database"}, "ground_state": {"method": "r²SCAN", "program": "dft", "energy_above_hull_meV_per_atom": 23, "magnetic_order": "none"}, "notes_on_the_results": {"notes": ["By Löwdin's projections, Al's p orbital along the axis of Vzz holds 0.54 electrons, and the two across it 0.53 each on average. These counts move charge from anions to cations, so they compare only between sites with like neighbours, and to about 0.03 electron. In our tests an imbalance of under 0.2 electron followed the gradient poorly."]}, "run_times": {"this_property": ["r²SCAN single point with electric field gradients (18 atoms, 120 k-points): 32 s on 4 vCPUs (AMD EPYC).", "r²SCAN single point (18 atoms, 120 k-points): 44 s on 4 vCPUs (AMD EPYC).", "Together these used 5.1 vCPU-minutes."]}}